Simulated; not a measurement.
{"formula": "LiBiIn2O6", "space_group": "R3", "property": "spin–orbit splittings at the band edges", "method": {"name": "r²SCAN with spin–orbit coupling", "program": "dft", "known_error": "In our tests on 11 semiconductors with no atom heavier than tellurium, r²SCAN's split-off energies were typically 5% under the measured ones (in Carrier and Wei, arXiv:cond-mat/0403409), while its gaps are usually too narrow, and its spin splittings have had only one test against measurement (Sakano et al., arXiv:1205.3005)."}, "notes": ["The bands, and so the gap, were made self-consistent with spin–orbit coupling, with no atom moved.", "Coordinates of k are in the reciprocal axes of the conventional cell.", "The remaining notes are on the crystal's structure and ground state.", "The gap of an oxide of Zn, Cd, In or tetravalent Sn in r²SCAN is often half the real one."], "values": {"r²SCAN_gap_without_the_coupling_eV": 1.51, "r²SCAN_gap_with_the_coupling_eV": 1.53, "valence_top_at": "near k = (0.01, 0, 0.47)", "conduction_bottom_at": "Γ", "valence_spin_splitting_meV": 2, "conduction_spin_splitting_meV": 0, "conduction_spin_splitting_coefficient_α_eV_Å": 0.08}, "structure": {"cell": {"a": 5.458, "c": 14.663}, "sites": [["Li", "3a", 0, 0, 0], ["Bi", "3a", 0, 0, 0.4783], ["In", "3a", 0, 0, 0.2719], ["In", "3a", 0, 0, 0.7736], ["O", "9b", 0.0011, 0.7075, 0.3804], ["O", "9b", 0.0307, 0.3539, 0.5428]], "relaxed_in": "r²SCAN", "starting_structure": "a calculated one from the Alexandria database"}, "ground_state": {"method": "r²SCAN", "program": "dft", "energy_above_hull_meV_per_atom": 36, "magnetic_order": "none"}, "notes_on_the_results": {"notes": ["Without the coupling, neither edge is a threefold level that lies clear of the other bands, so no split-off energy is given.", "Spins at the valence edge: the band's two branches lie 2.3 meV apart. The edge is a valley away from the k-points at which time reversal makes them meet, so it has no linear coefficient.", "Spins at the conduction edge: the band's two branches lie within 1 meV of each other. Near Γ they part by 2αk, with a linear coefficient α of 0.08 eV Å across [0 0 1] and next to nothing along it. The spins circle round the point at right angles to k, in Rashba's pattern. Their component along any one axis makes up at most 50% of their squared length, with each direction of k weighted by its splitting squared. Rashba's pattern makes up 100% of the spins' squared length, with the same weights."]}, "run_times": {"this_property": ["r²SCAN+SOC single point with band energies (10 atoms, 98 k-points, with a search for the band edges over many further k-points): 16 s on 16 vCPUs (Intel Xeon)."]}}